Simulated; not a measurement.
{"formula": "Ba2Ag2TeSe2", "space_group": "C2/m", "property": "band gap", "method": {"name": "HSE06, without phonons or spin–orbit coupling, but for the values that name the coupling", "program": "dft", "known_error": "In our tests on 80 compounds of Cu or Ag, HSE06 missed the measured gap by 0.35 eV on average, and was usually too narrow."}, "notes": ["The change that spin–orbit coupling makes to the gap is from HSE06 made self-consistent with it."], "values": {"band_gap_eV": 1.71, "gap_type": "direct", "valence_top_at": "Γ", "conduction_bottom_at": "Γ", "least_direct_gap_eV": 1.71, "band_gap_with_spin_orbit_eV": 1.58, "least_direct_gap_with_spin_orbit_eV": 1.58}, "structure": {"cell": {"a": 15.677, "b": 4.638, "c": 6.456, "beta": 109.03}, "sites": [["Ag", "4i", 0.0894, 0, 0.6792], ["Ba", "4i", 0.3338, 0, 0.8123], ["Te", "2a", 0, 0, 0], ["Se", "4i", 0.3255, 0, 0.3102]], "relaxed_in": "r²SCAN+rVV10", "starting_structure": "a calculated one from the Alexandria database"}, "ground_state": {"method": "r²SCAN+rVV10", "program": "dft", "energy_above_hull_meV_per_atom": 108, "band_gap_eV": 1.25, "band_gap_with_spin_orbit_eV": 1.15, "magnetic_order": "none"}, "run_times": {"this_property": ["HSE06 single point with band energies (7 atoms, 72 k-points, bands at 3 k-points): 21 s on 16 vCPUs (AMD EPYC).", "HSE06 single point (7 atoms, 20 k-points): 8 s on 16 vCPUs (AMD EPYC).", "HSE06+SOC single point (7 atoms, 20 k-points): 53 s on 16 vCPUs (AMD EPYC).", "Together these used 22 vCPU-minutes."]}}